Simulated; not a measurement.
{"formula": "Y3AgCd3Ga2", "space_group": "P-62m", "property": "Bader charges", "method": {"name": "r²SCAN, with Bader's analysis of the density", "program": "our DFT code", "known_error": "In our tests on over 100 crystals, our DFT code's and VASP's mean charges of an element differed by 0.01 e in the median, and by about 0.3 e at most, in perchlorates, where our DFT code's match a calculation with all the electrons."}, "notes": ["A Bader charge is not an oxidation state: in a salt it's usually smaller, and in an alloy it also counts how the atoms share the space.", "Our own script averages the atoms' charges, and gives any maximum of the density on a bond between two like atoms of a non-metal or metalloid to those atoms.", "Electrons between the atoms, as in an electride, count as an atom's unless the density has a maximum there."], "structure": {"cell": {"a": 7.318, "c": 4.331}, "sites": [["Y", "3f", 0.4197, 0, 0], ["Ag", "1a", 0, 0, 0], ["Cd", "3g", 0.7495, 0, 0.5], ["Ga", "2d", "1/3", "2/3", 0.5]], "relaxed_in": "r²SCAN", "starting_structure": "a calculated one from the Open Quantum Materials Database"}, "values": {"mean_charges_e": {"Y": 1.61, "Ag": -0.89, "Cd": -0.42, "Ga": -1.34}, "mean_basin_volumes_Å3": {"Y": 17.2, "Ag": 23.5, "Cd": 24.0, "Ga": 26.8}}, "ground_state": {"method": "r²SCAN", "program": "our DFT code", "energy_above_hull_meV_per_atom": 0, "magnetic_order": "none"}, "run_times": {"this_property": ["Our DFT code, r²SCAN single point with Bader charges (9 atoms, 588 k-points): 46 s on 4 vCPUs (Intel Xeon)."]}}